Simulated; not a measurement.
{"formula": "NiRu5Ga6", "space_group": "Immm", "property": "electric field gradients and quadrupole couplings", "method": {"name": "r²SCAN", "program": "our DFT code", "known_error": "In our tests on 74 crystals, 83 quadrupole couplings of various elements lay typically 10% from the measured ones, and within 25% four times in five, though small ones can be far off."}, "notes": ["The gradients are for atoms at rest. Vzz is the tensor's principal value of largest size. A coupling is the size of eQVzz/h, for the isotope's tabulated quadrupole moment Q (Stone, IAEA, INDC(NDS)-0833, 2021). A site's number counts its element's sites in the structure's order.", "The gradient at Ni is less sure than the known error says. In our repeats of gradients over 0.3 × 10²¹ V/m² that passed our other checks, our DFT code's and VASP's sizes differed by over a quarter at 17 of 48 sites of Ni and 12 of 44 of Ir, against 4% of all others."], "caution": "Some of these results are doubtful; see the notes after them.", "values": {"sites": {"Ni": {"Vzz_1e21_V_per_m2": 2.04, "asymmetry": 0.53, "isotope": "61Ni", "quadrupole_coupling_size_MHz": 7.98, "highest_NQR_line_MHz": 4.17}, "Ru1": {"Vzz_1e21_V_per_m2": 6.82, "asymmetry": 0.03, "isotope": "101Ru", "quadrupole_coupling_size_MHz": 75.8, "highest_NQR_line_MHz": 22.7}, "Ru2": {"Vzz_1e21_V_per_m2": -0.74, "asymmetry": 0.75, "isotope": "101Ru", "quadrupole_coupling_size_MHz": 8.18, "highest_NQR_line_MHz": 2.25}, "Ru3": {"Vzz_1e21_V_per_m2": -3.06, "asymmetry": 0.07, "isotope": "101Ru", "quadrupole_coupling_size_MHz": 34.0, "highest_NQR_line_MHz": 10.2}, "Ga1": {"Vzz_1e21_V_per_m2": 3.11, "asymmetry": 0.54, "Vzz_axis": "along a", "isotope": "69Ga", "quadrupole_coupling_size_MHz": 12.9, "highest_NQR_line_MHz": 6.74}, "Ga2": {"Vzz_1e21_V_per_m2": 3.11, "asymmetry": 0.05, "Vzz_axis": "along its bonds to Ni and Ru", "isotope": "69Ga", "quadrupole_coupling_size_MHz": 12.9, "highest_NQR_line_MHz": 6.43}}}, "structure": {"cell": {"a": 4.208, "b": 5.989, "c": 12.643}, "sites": [["Ni", "2a", 0, 0, 0], ["Ru", "2d", 0.5, 0, 0.5], ["Ru", "4i", 0, 0, 0.3308], ["Ru", "4j", 0.5, 0, 0.1574], ["Ga", "4h", 0, 0.2436, 0.5], ["Ga", "8l", 0, 0.2521, 0.1675]], "relaxed_in": "r²SCAN", "starting_structure": "a calculated one from the Alexandria database"}, "ground_state": {"method": "r²SCAN", "program": "our DFT code", "energy_above_hull_meV_per_atom": 5, "magnetic_order": "none"}, "notes_on_the_results": {"notes": ["By Löwdin's projections, Ga1's p orbital along the axis of Vzz holds 0.73 electrons, and the two across it 0.74 each on average; Ga2's p orbital along the axis of Vzz holds 0.72 electrons, and the two across it 0.73 each on average. These counts move charge from anions to cations, so they compare only between sites with like neighbours, and to about 0.03 electron. In our tests an imbalance of under 0.2 electron followed the gradient poorly.", "At Ni, Ru1, Ru2 and Ru3, a coarser mesh of k-points may change the gradient by up to a quarter, or by 0.04 × 10²¹ V/m² where it is small."]}, "run_times": {"this_property": ["Our DFT code, r²SCAN single point with electric field gradients (12 atoms, 1,125 k-points): 19 s on 16 vCPUs (AMD EPYC).", "Our DFT code, r²SCAN single point with electric field gradients (12 atoms, 540 k-points): 37 s on 4 vCPUs (AMD EPYC).", "Our DFT code, r²SCAN single point (12 atoms, 540 k-points): 55 s on 4 vCPUs (AMD EPYC).", "Together these used 11 vCPU-minutes."]}}